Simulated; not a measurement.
{"material": "amorphous Al₅₅Na₂₇Zr₁₈ oxide", "family": "silicate glasses and oxynitrides", "design": {"base": "Al", "second": "Zr", "second_percent": 18, "third": "Na", "third_percent": 27, "fourth": null, "fourth_percent": 0, "nitrogen": 0}, "nominal_atomic_percent": {"Al": 23.71, "Na": 11.64, "O": 56.9, "Zr": 7.76}, "method": "One cell of this glass, which learned potentials quenched from the melt and DFT then relaxed. One cell's values scatter about the glass's. Springs kept the hot anions from pairing. So fast a quench leaves more disorder than a real glass has, and the composition may really crystallise or unmix. VASP then calculated the cells in r²SCAN+rVV10 at one k-point, without spin. A cell counts as relaxed if no force is over 0.15 eV/Å. A learned potential proposes how the ions follow a strain or a field, and directions in which it slides are pinned. That can leave one cell's modulus a fifth too high. The moduli are Voigt's averages, an upper bound. Neighbours are counted within 1.32 times the cation's usual distance to its three nearest anions, and their means are over the cations. The mean bond length averages each kind of bond's median. The formation energy is from the elements' crystals and molecules, whose runs had their own cutoff and k-meshes, with no correction. The electrons' responses are plain r²SCAN's. The spectrum is of independent electrons on a finer mesh, with the empty bands raised by HSE06's shift. Tauc's line is fitted where α is 30,000 to 200,000 per cm, and no gap is given where it ends well below the cells' lowest transitions. The index is at 633 nm, from ε∞ in a finite field, with that spectrum's dispersion.", "check_against_measurements": {"summary": "Against measurements on dense films and bulk glasses of oxides and oxynitrides, this method's mean error, and its root-mean-square error in a change, were: density 1% low and 5% (45 cases); Young's modulus 18% low and 21% (29 cases); index 1% high and 3% (34 cases); dielectric constant κ 3% low and 37% (76 cases); Tauc gap 13% low and 23% (31 cases, and 1 with no value). Over amorphous materials of all sorts, they were 1% high and 2% for 50 bond lengths, and 1% high and 13% for 53 coordination numbers. No formation energy or thermal conductivity was compared.", "properties": {"density": {"bar": "met", "least_change_taken_as_resolved": "12%"}, "Young's modulus": {"bar": "missed, with an error in a change of 21% (23% among films), against a bar of 11% and 64% for predicting no change", "least_change_taken_as_resolved": "26%"}, "refractive index": {"bar": "missed, with an error in a change of 4.1% among films, against a bar of 3.5% and 19% for predicting no change", "least_change_taken_as_resolved": "7%"}, "dielectric constant κ": {"bar": "missed, with an error in a change of 37% (45% among films), against a bar of 15% and 90% for predicting no change", "least_change_taken_as_resolved": "57%"}, "Tauc gap": {"bar": "missed, with an error in a change of 23%, against a bar of 9% and 39% for predicting no change", "least_change_taken_as_resolved": "26%"}, "mean bond length": {"bar": "missed, with an error in a change of 2.7% among films, against a bar of 2% and 22% for predicting no change", "least_change_taken_as_resolved": "4%"}, "mean coordination number": {"bar": "missed, with an error in a change of 13% (15% among films), against a bar of 10% and 69% for predicting no change", "least_change_taken_as_resolved": "17%"}}}, "atoms_in_the_cell": {"Al": 24, "Na": 12, "O": 58, "Zr": 8}, "density_g_per_cm3": 3.287, "youngs_modulus_gpa": 105.119, "mean_coordination": 4.864, "mean_bond_length_angstrom": 2.067, "formation_energy_ev_per_atom": -3.115, "bulk_modulus_gpa": 68.113, "shear_modulus_gpa": 42.292, "failures": [], "structure_from_the_learned_potential": {"cubic_cell_side_angstrom": 10.936, "positions_angstrom": {"Al": [[0.875, 2.648, 10.245], [10.889, 3.47, 4.643], [4.958, 5.684, 4.704], [1.699, 3.929, 1.931], [6.905, 10.547, 9.249], [6.915, 0.534, 6.87], [2.555, 5.325, 10.007], [8.487, 10.708, 4.662], [4.621, 9.059, 9.535], [3.932, 9.119, 1.49], [6.849, 8.898, 0.574], [5.667, 10.338, 3.509], [6.64, 2.738, 9.204], [9.375, 4.698, 9.56], [8.941, 5.698, 6.457], [6.092, 5.491, 2.162], [0.01, 6.007, 3.792], [3.531, 6.211, 1.945], [7.221, 3.545, 0.725], [3.849, 0.275, 5.584], [8.778, 8.818, 6.917], [8.887, 6.486, 1.186], [6.077, 4.234, 6.641], [2.415, 9.358, 7.614]], "Na": [[5.928, 8.335, 6.111], [9.078, 2.528, 7.244], [4.02, 1.521, 0.201], [9.434, 9.964, 1.026], [0.532, 0.516, 5.94], [10.636, 9.209, 3.424], [3.949, 1.548, 8.128], [6.862, 0.895, 1.267], [7.322, 2.499, 4.296], [5.987, 6.029, 9.959], [7.913, 7.777, 3.809], [8.215, 4.919, 3.86]], "O": [[0.472, 0.315, 1.584], [0.937, 7.417, 3.911], [3.946, 5.072, 3.258], [8.109, 8.034, 1.353], [0.604, 1.954, 3.819], [1.637, 1.081, 10.076], [7.337, 9.829, 7.566], [3.967, 7.091, 5.145], [5.655, 1.138, 3.163], [9.066, 0.199, 3.063], [3.376, 8.91, 10.773], [8.263, 7.285, 6.217], [7.573, 5.296, 1.151], [5.588, 3.281, 7.971], [6.088, 8.291, 10.066], [8.506, 2.437, 1.12], [1.373, 9.323, 9.019], [0.485, 3.082, 0.981], [3.932, 5.906, 9.143], [0.223, 3.006, 6.364], [10.465, 3.304, 9.288], [7.77, 4.031, 9.764], [0.928, 4.531, 3.409], [9.57, 9.704, 5.602], [7.629, 10.326, 10.803], [3.215, 7.868, 2.477], [3.991, 8.563, 7.987], [2.956, 2.671, 2.107], [5.344, 5.833, 6.602], [9.631, 6.336, 2.735], [2.053, 3.717, 9.407], [1.296, 6.215, 9.095], [0.191, 8.753, 0.315], [2.648, 10.875, 6.819], [5.636, 9.502, 1.845], [2.002, 8.052, 6.517], [9.725, 6.119, 10.594], [8.105, 1.093, 5.753], [7.338, 1.248, 8.505], [6.122, 3.685, 2.263], [5.995, 2.539, 10.8], [5.356, 3.835, 5.041], [3.063, 10.668, 1.555], [2.301, 5.066, 6.698], [2.375, 5.295, 0.898], [7.023, 9.761, 4.41], [3.308, 1.572, 4.512], [7.796, 4.369, 6.34], [9.38, 3.127, 3.753], [10.24, 5.277, 5.262], [5.302, 0.71, 6.38], [5.14, 10.744, 9.429], [9.654, 8.498, 8.373], [1.559, 10.17, 4.196], [5.025, 6.321, 1.089], [6.366, 6.176, 3.743], [4.219, 9.88, 4.424], [9.832, 5.41, 7.97]], "Zr": [[4.547, 2.861, 3.413], [3.49, 6.55, 7.26], [9.975, 1.871, 2.293], [0.782, 4.399, 7.702], [1.997, 0.76, 3.04], [2.512, 8.362, 4.522], [1.586, 10.221, 0.009], [0.001, 7.726, 9.548]]}}, "structure_relaxed_by_dft": {"cubic_cell_side_angstrom": 10.925, "positions_angstrom": {"Al": [[0.881, 2.643, 10.238], [10.877, 3.468, 4.638], [4.951, 5.687, 4.706], [1.7, 3.925, 1.932], [6.893, 10.538, 9.241], [6.908, 0.533, 6.862], [2.567, 5.315, 9.998], [8.477, 10.692, 4.653], [4.616, 9.04, 9.526], [3.932, 9.098, 1.492], [6.849, 8.895, 0.579], [5.663, 10.324, 3.505], [6.627, 2.739, 9.196], [9.372, 4.693, 9.545], [8.932, 5.681, 6.449], [6.087, 5.495, 2.157], [0.003, 6.001, 3.782], [3.517, 6.21, 1.949], [7.216, 3.554, 0.72], [3.846, 0.282, 5.578], [8.767, 8.804, 6.908], [8.878, 6.485, 1.176], [6.065, 4.23, 6.642], [2.407, 9.35, 7.604]], "Na": [[5.922, 8.32, 6.1], [9.077, 2.509, 7.253], [4.023, 1.503, 0.197], [9.429, 9.96, 1.006], [0.52, 0.505, 5.921], [10.619, 9.213, 3.375], [3.919, 1.562, 8.13], [6.867, 0.913, 1.284], [7.31, 2.507, 4.309], [5.993, 6.025, 9.947], [7.922, 7.767, 3.815], [8.201, 4.908, 3.852]], "O": [[0.473, 0.309, 1.58], [0.92, 7.418, 3.904], [3.932, 5.07, 3.259], [8.113, 8.037, 1.356], [0.61, 1.965, 3.804], [1.649, 1.08, 10.072], [7.329, 9.819, 7.559], [3.958, 7.094, 5.146], [5.653, 1.137, 3.168], [9.045, 0.195, 3.048], [3.373, 8.884, 10.767], [8.251, 7.267, 6.214], [7.553, 5.306, 1.131], [5.564, 3.276, 7.969], [6.086, 8.283, 10.062], [8.509, 2.449, 1.103], [1.375, 9.313, 9.015], [0.488, 3.079, 0.982], [3.937, 5.906, 9.133], [0.225, 2.997, 6.356], [10.462, 3.298, 9.28], [7.764, 4.031, 9.74], [0.932, 4.532, 3.406], [9.561, 9.683, 5.586], [7.616, 10.328, 10.797], [3.198, 7.861, 2.482], [3.985, 8.559, 7.973], [2.955, 2.666, 2.099], [5.338, 5.83, 6.597], [9.609, 6.312, 2.727], [2.067, 3.705, 9.397], [1.304, 6.198, 9.082], [0.198, 8.733, 0.322], [2.64, 10.868, 6.809], [5.633, 9.487, 1.849], [1.978, 8.043, 6.516], [9.725, 6.109, 10.581], [8.102, 1.087, 5.747], [7.325, 1.249, 8.496], [6.135, 3.69, 2.272], [5.986, 2.549, 10.796], [5.347, 3.837, 5.041], [3.071, 10.65, 1.558], [2.307, 5.052, 6.678], [2.373, 5.286, 0.897], [7.013, 9.743, 4.413], [3.306, 1.578, 4.507], [7.787, 4.349, 6.339], [9.367, 3.113, 3.751], [10.218, 5.261, 5.244], [5.295, 0.717, 6.376], [5.127, 10.728, 9.422], [9.637, 8.487, 8.372], [1.553, 10.174, 4.199], [5.009, 6.319, 1.092], [6.359, 6.175, 3.739], [4.209, 9.874, 4.417], [9.836, 5.393, 7.952]], "Zr": [[4.542, 2.868, 3.412], [3.483, 6.548, 7.255], [9.963, 1.869, 2.286], [0.796, 4.379, 7.695], [2.002, 0.762, 3.031], [2.494, 8.36, 4.523], [1.589, 10.205, 0.015], [0.009, 7.714, 9.536]]}}, "run_times": ["melt and quench on the learned potential PET-MAD-S 1.6 (with VASP's single points, to correct its pressure), 6 runs (102 to 103 atoms): 2,884 to 7,005 s each on 4 vCPUs (AMD EPYC, Intel Xeon).", "r²SCAN+rVV10 relaxation in VASP, 6 runs (102 to 103 atoms): 680 to 1,694 s each on 16 vCPUs (AMD EPYC, Intel Xeon).", "r²SCAN response to a field in VASP, 4 runs (102 atoms): 1,024 to 1,764 s each on 16 vCPUs (AMD EPYC, Intel Xeon).", "r²SCAN+rVV10 force constants in VASP, 4 runs (102 atoms): 779 to 1,312 s each on 16 vCPUs (AMD EPYC, Intel Xeon).", "r²SCAN+rVV10 elastic constants in VASP, 6 runs (102 to 103 atoms): 1,297 to 2,092 s each on 16 vCPUs (AMD EPYC, Intel Xeon).", "HSE06 levels in VASP, 4 runs (102 atoms): 119 to 233 s each on 16 vCPUs (Intel Xeon).", "r²SCAN optical spectrum in VASP, 4 runs (102 atoms): 456 to 667 s each on 16 vCPUs (AMD EPYC, Intel Xeon)."]}